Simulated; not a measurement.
{"material": "Cmc2₁ MoP₂(010) on I4₁md TaP(101)", "family": "joints between two conductors", "design": {"substrate": "TaP", "film": "MoP2", "fit": 1}, "method": "One abrupt interface between two stoichiometric slabs in vacuum, at 0 K, with the film strained to the substrate. Indices are on the axes of each space group's standard setting. Each crystal was relaxed beforehand in r²SCAN+rVV10 in VASP. The learned potential PET-MAD ranked its faces and endings, and with D3 chose the arrangement, and but for magnetic metals and some other magnets set the film's thinning and inner displacements and each slab's far face, which DFT holds as they are. r²SCAN+rVV10 in our DFT code (PAW, 480 eV, dipole correction) relaxed up to 6 Å on each side of the interface, and the same atoms of each slab alone, for up to three pairs of endings. The values are those of the pair with the highest work of separation less the cost of its two cuts, which is the potential's less what the bare slabs gain in DFT.", "check_against_measurements": {"summary": "The works were compared with published values for 30 pairs. The 6 pairs of solid elements, whose values rest on estimated surface energies, were 0.27 J/m² off (root mean square), but the 24 of a metal on a carbide, nitride or boride, mostly measured as liquid drops and then raised by 28% (the median by which the solid metals' calculated surface energies exceed their liquids' measured surface tensions), were 1.3 J/m² too high on average, and their differences hardly beat predicting none (1.15 against 1.26 J/m²). The work functions of 41 faces, nearly all of elements, were 0.31 eV off, and 0.11 eV too low on average. Works between other compounds, and the distance, are unchecked. About a fifth of the library was added after this comparison: most of its magnets, ordered alloys and semimetals, every crystal of over 24 atoms, and those with Pr, Nd or a noble gas.", "properties": {"work of separation": {"bar": "missed, with an error in a change of 1.18 J/m², against a bar of 0.45 and 1.44 for predicting no change", "least_change_taken_as_resolved": "1.45 J/m²"}, "contact potential": {"bar": "missed, with an error in a change of 0.41 eV, against a bar of 0.30 and 0.82 for predicting no change", "least_change_taken_as_resolved": "0.45 eV"}}}, "warnings": ["Nothing tests how far the two crystals would react in time, or whether this interface could be grown. Other faces, endings or oxygen contents can give very different values."], "caution": "Some of these results are doubtful; see the notes after them.", "substrate": {"formula": "TaP", "space_group": "I4_1md", "lattice_lengths_A": [3.318, 3.318, 11.35], "face": "(101)", "cells_in_the_ending": 1, "outer_planes_before_relaxing": "P, Ta at 0.5 Å, Ta at 1.3 Å, P at 2.4 Å", "on_the_relaxed_bare_face": "each element's outermost atom lies at a depth of 0.0 Å for P and 0.6 Å for Ta", "bare_work_function_eV": 4.7}, "film": {"formula": "MoP2", "space_group": "Cmc2_1", "lattice_lengths_A": [3.156, 11.183, 4.99], "face": "(010)", "cells_in_the_ending": 1, "outer_planes_before_relaxing": "P, MoP at 1.3 Å", "on_the_relaxed_bare_face": "each element's outermost atom lies at a depth of 0.0 Å for P and 1.3 Å for Mo", "note": "The lattice lengths are the unstrained crystal's, and the bare levels the strained film's.", "bare_work_function_eV": 4.94}, "fit": "5 cells of MoP₂(010) on 4 of TaP(101), with [10-1] along [1-1-1], in 78.5 Å² and 154 atoms; the film is strained by +4.0% and −4.2% in the plane and +0.4% along its normal", "values": {"work_of_separation_J_per_m2": 2.01, "shortest_distance_across_A": 2.08, "contact_potential_eV": 0.25}, "standard_errors": {}, "definitions": {"work_of_separation_J_per_m2": "The energy to part the interface into two relaxed slabs, with the film still strained.", "shortest_distance_across_A": "The shortest distance between an atom of the substrate and one of the film.", "contact_potential_eV": "The film's work function less the substrate's, on the bare faces that join."}, "search": ["the learned potential PET-MAD, with D3's dispersion, relaxed 32 placings of 2 pairs of endings, and has a work of separation of 2.34 J/m² for this one", "TaP ends, before relaxing and in one cell of its face, in P, Ta at 0.5 Å, Ta at 1.3 Å, P at 2.4 Å", "MoP₂ ends, before relaxing and in one cell of its face, in P, MoP at 1.3 Å"], "other_endings": ["in the same DFT with TaP ending in P, P at 0.8 Å, Ta at 1.3 Å, Ta at 2.1 Å, which ranks 0.48 J/m² behind: contact potential −0.66 eV and work of separation 1.69 J/m², with a bare work function of 5.61 eV for TaP and P–P nearest across (its joined cell's furthest atom, of P, moved 0.36 Å)"], "bonding": "shortest distance across 2.08 Å (P–P, the film's atom first); contacts within 1.17 times their covalent radii and 0.7 Å of both atoms' shortest: P–P 2.5 per nm² at 2.08–2.23 Å, P–Ta 10.2 per nm² at 2.41–2.92 Å, Mo–P 2.5 per nm² at 2.63–2.65 Å", "structure": {"cell_A": [[1.659, 5.912, 0.0], [-11.612, 5.912, 0.0], [0.0, 0.0, 43.2]], "symbols": "P Ta Ta P P Ta Ta P P Ta Ta P P Ta Ta P P Ta Ta P P Ta Ta P P Ta Ta P P Ta Ta P P Ta Ta P P Ta Ta P P Ta Ta P P Ta Ta P P Ta Ta P P Ta Ta P P Ta Ta P P Ta Ta P P Mo P P Mo P P Mo P P Mo P P Mo P P Mo P P Mo P P Mo P P Mo P P Mo P P Mo P P Mo P P Mo P P Mo P P Mo P P Mo P P Mo P P Mo P P Mo P P Mo P P Mo P P Mo P P Mo P P Mo P P Mo P P Mo P P Mo P P Mo P P Mo P P Mo P", "substrate_atoms": 64, "positions_from_the_learned_potential_A": [[-6.65, 7.69, 7.1], [-9.95, 5.64, 8.33], [-8.29, 8.19, 8.95], [-6.64, 10.06, 9.43], [-6.64, 6.89, 10.37], [-8.29, 10.48, 11.36], [-8.29, 7.31, 12.18], [-6.64, 9.13, 12.69], [-6.64, 5.94, 13.49], [-8.31, 9.56, 14.55], [-8.31, 6.4, 15.32], [-6.65, 8.21, 15.84], [-8.24, 10.93, 16.65], [-8.3, 8.68, 17.72], [-8.29, 5.36, 18.5], [-6.63, 7.22, 18.76], [-3.33, 7.69, 7.1], [-6.63, 5.64, 8.33], [-4.98, 8.19, 8.95], [-4.98, 4.15, 9.43], [-3.32, 6.89, 10.37], [-6.63, 4.57, 11.36], [-4.98, 7.31, 12.18], [-4.98, 3.21, 12.69], [-3.32, 5.94, 13.49], [-6.63, 3.63, 14.52], [-4.98, 6.38, 15.32], [-3.3, 8.19, 15.86], [-6.69, 5.01, 16.58], [-4.96, 8.69, 17.61], [-4.96, 5.48, 18.23], [-3.43, 7.47, 19.18], [-9.97, 7.69, 7.1], [0.0, 5.64, 8.33], [-0.0, 2.28, 8.95], [-9.95, 10.06, 9.43], [-9.95, 6.89, 10.37], [0.0, 4.57, 11.36], [0.0, 1.4, 12.18], [-9.95, 9.13, 12.69], [-9.95, 5.94, 13.49], [-0.0, 3.64, 14.58], [-0.0, 0.44, 15.4], [-9.98, 8.2, 15.92], [-0.03, 4.98, 16.77], [-0.01, 2.71, 17.82], [-9.78, 11.28, 18.53], [-9.85, 7.25, 19.07], [-1.67, 1.77, 7.1], [-3.32, 5.64, 8.33], [-3.32, 2.28, 8.95], [-1.66, 4.15, 9.43], [-1.66, 0.97, 10.37], [-3.32, 4.57, 11.36], [-1.66, 7.31, 12.18], [-1.66, 3.21, 12.69], [-0.0, 5.94, 13.49], [-3.29, 3.61, 14.54], [-1.63, 6.37, 15.36], [-1.64, 2.27, 15.93], [-3.29, 4.98, 16.59], [-3.31, 2.74, 17.78], [-1.91, 5.41, 18.53], [-1.7, 1.07, 18.75], [-10.1, 8.3, 36.1], [-8.04, 8.06, 34.75], [-11.25, 7.05, 34.7], [-9.43, 8.84, 33.01], [-9.85, 6.29, 32.78], [-0.36, 0.55, 31.58], [-9.16, 7.03, 30.47], [-9.03, 9.26, 29.28], [-10.28, 5.89, 29.01], [-10.44, 10.03, 27.44], [-10.85, 7.49, 27.18], [-9.33, 11.16, 25.98], [-10.15, 8.2, 24.85], [-8.06, 8.06, 23.66], [-11.23, 7.03, 23.38], [-9.46, 8.78, 21.73], [-0.25, 2.77, 21.66], [-0.58, 0.62, 20.62], [-0.48, 4.75, 36.1], [-10.03, 10.43, 34.75], [-1.63, 3.5, 34.7], [0.19, 5.29, 33.01], [-0.23, 2.75, 32.78], [-2.35, 2.92, 31.58], [0.46, 3.48, 30.47], [0.59, 5.71, 29.28], [-0.65, 2.34, 29.01], [-0.82, 6.48, 27.44], [-1.23, 3.94, 27.18], [-1.36, 1.7, 25.98], [-0.51, 4.67, 24.9], [-9.99, 10.41, 23.65], [-1.63, 3.49, 23.47], [0.11, 5.17, 21.9], [-2.22, 5.13, 21.74], [-1.97, 3.39, 19.94], [-2.47, 7.12, 36.1], [-0.4, 6.88, 34.75], [-3.62, 5.86, 34.7], [-1.8, 7.66, 33.01], [-2.22, 5.11, 32.78], [-4.34, 5.28, 31.58], [-1.53, 5.84, 30.47], [-3.05, 2.17, 29.28], [-2.64, 4.71, 29.01], [-4.47, 2.93, 27.44], [-3.22, 6.3, 27.18], [-3.35, 4.07, 25.98], [-2.5, 7.05, 24.92], [-0.39, 6.87, 23.71], [-3.63, 5.87, 23.51], [-1.73, 7.59, 21.81], [-4.14, 7.5, 21.74], [-4.29, 5.31, 20.55], [-6.12, 3.57, 36.1], [-4.05, 3.33, 34.75], [-5.61, 8.23, 34.7], [-5.45, 4.11, 33.01], [-4.21, 7.48, 32.78], [-6.33, 7.65, 31.58], [-3.52, 8.21, 30.47], [-5.05, 4.53, 29.28], [-4.64, 7.07, 29.01], [-6.46, 5.3, 27.44], [-5.21, 8.67, 27.18], [-5.34, 6.43, 25.98], [-6.17, 3.52, 24.9], [-4.03, 3.32, 23.69], [-5.65, 8.28, 23.47], [-5.48, 4.06, 21.86], [-6.23, 9.9, 21.65], [-6.27, 7.72, 20.76], [-8.11, 5.94, 36.1], [-6.04, 5.7, 34.75], [-7.6, 10.59, 34.7], [-7.44, 6.47, 33.01], [-6.2, 9.84, 32.78], [-8.32, 10.01, 31.58], [-7.17, 4.66, 30.47], [-7.04, 6.9, 29.28], [-6.63, 9.44, 29.01], [-8.45, 7.66, 27.44], [-8.86, 5.12, 27.18], [-7.33, 8.8, 25.98], [-8.18, 5.86, 24.86], [-6.04, 5.71, 23.7], [-7.63, 10.59, 23.4], [-7.52, 6.4, 21.86], [-9.87, 6.35, 21.41], [-8.26, 9.84, 20.06]], "relaxed_positions_A": [[-6.65, 7.69, 7.1], [-9.95, 5.64, 8.33], [-8.29, 8.19, 8.95], [-6.64, 10.06, 9.43], [-6.64, 6.89, 10.37], [-8.29, 10.48, 11.36], [-8.29, 7.31, 12.18], [-6.64, 9.13, 12.69], [-6.64, 5.94, 13.49], [-8.3, 9.56, 14.55], [-8.28, 6.38, 15.34], [-6.64, 8.21, 15.88], [-8.24, 10.93, 16.66], [-8.37, 8.67, 17.74], [-8.34, 5.33, 18.54], [-6.73, 7.2, 18.74], [-3.33, 7.69, 7.1], [-6.63, 5.64, 8.33], [-4.98, 8.19, 8.95], [-4.98, 4.15, 9.43], [-3.32, 6.89, 10.37], [-6.63, 4.57, 11.36], [-4.98, 7.31, 12.18], [-4.98, 3.21, 12.69], [-3.32, 5.94, 13.49], [-6.63, 3.65, 14.56], [-4.98, 6.39, 15.34], [-3.31, 8.2, 15.91], [-6.64, 5.02, 16.69], [-4.96, 8.68, 17.71], [-4.94, 5.57, 18.44], [-3.34, 7.42, 19.17], [-9.97, 7.69, 7.1], [0.0, 5.64, 8.33], [-0.0, 2.28, 8.95], [-9.95, 10.06, 9.43], [-9.95, 6.89, 10.37], [0.0, 4.57, 11.36], [0.0, 1.4, 12.18], [-9.95, 9.13, 12.69], [-9.95, 5.94, 13.49], [-0.01, 3.65, 14.56], [-0.0, 0.46, 15.37], [-9.97, 8.19, 15.88], [-0.01, 4.97, 16.7], [0.03, 2.7, 17.8], [-9.87, 11.25, 18.48], [-9.9, 7.18, 19.09], [-1.67, 1.77, 7.1], [-3.32, 5.64, 8.33], [-3.32, 2.28, 8.95], [-1.66, 4.15, 9.43], [-1.66, 0.97, 10.37], [-3.32, 4.57, 11.36], [-1.66, 7.31, 12.18], [-1.66, 3.21, 12.69], [0.0, 5.94, 13.49], [-3.31, 3.66, 14.57], [-1.65, 6.39, 15.35], [-1.65, 2.28, 15.92], [-3.31, 5.02, 16.67], [-3.27, 2.77, 17.8], [-1.71, 5.46, 18.46], [-1.65, 1.17, 18.85], [-10.12, 8.12, 36.17], [-8.06, 7.88, 34.82], [-11.27, 6.86, 34.77], [-9.46, 8.66, 33.07], [-9.88, 6.11, 32.85], [-0.38, 0.37, 31.64], [-9.19, 6.84, 30.54], [-9.05, 9.08, 29.35], [-10.3, 5.71, 29.08], [-10.47, 9.85, 27.51], [-10.88, 7.3, 27.24], [-9.35, 10.98, 26.04], [-10.17, 8.05, 24.93], [-8.06, 7.91, 23.69], [-11.26, 6.87, 23.48], [-9.53, 8.65, 21.79], [-0.33, 2.59, 21.7], [-0.58, 0.43, 20.66], [-0.5, 4.57, 36.17], [-10.05, 10.25, 34.82], [-1.65, 3.32, 34.77], [0.16, 5.11, 33.07], [-0.26, 2.56, 32.85], [-2.37, 2.73, 31.64], [0.43, 3.3, 30.54], [0.57, 5.53, 29.35], [-0.68, 2.16, 29.08], [-0.85, 6.3, 27.51], [-1.26, 3.76, 27.24], [-1.39, 1.52, 26.04], [-0.54, 4.51, 24.97], [-10.02, 10.25, 23.71], [-1.67, 3.36, 23.52], [0.11, 5.02, 21.97], [-2.22, 5.01, 21.82], [-1.87, 3.49, 19.87], [-2.49, 6.94, 36.17], [-0.43, 6.7, 34.82], [-3.64, 5.68, 34.77], [-1.83, 7.47, 33.07], [-2.25, 4.93, 32.85], [-4.36, 5.1, 31.64], [-1.56, 5.66, 30.54], [-3.08, 1.98, 29.35], [-2.67, 4.52, 29.08], [-4.49, 2.75, 27.51], [-3.25, 6.12, 27.24], [-3.38, 3.88, 26.04], [-2.54, 6.87, 24.97], [-0.39, 6.7, 23.79], [-3.69, 5.73, 23.54], [-1.7, 7.4, 21.89], [-4.19, 7.21, 21.67], [-4.26, 4.83, 20.63], [-6.14, 3.39, 36.17], [-4.08, 3.15, 34.82], [-5.63, 8.05, 34.77], [-5.48, 3.93, 33.07], [-4.24, 7.29, 32.85], [-6.35, 7.46, 31.64], [-3.55, 8.03, 30.54], [-5.07, 4.35, 29.35], [-4.66, 6.89, 29.08], [-6.49, 5.12, 27.51], [-5.24, 8.49, 27.24], [-5.37, 6.25, 26.04], [-6.2, 3.3, 24.94], [-4.06, 3.12, 23.75], [-5.64, 8.06, 23.46], [-5.53, 3.81, 21.95], [-6.25, 9.72, 21.66], [-6.37, 7.56, 20.76], [-8.13, 5.75, 36.17], [-6.07, 5.52, 34.82], [-7.62, 10.41, 34.77], [-7.47, 6.29, 33.07], [-6.23, 9.66, 32.85], [-8.35, 9.83, 31.64], [-7.2, 4.48, 30.54], [-7.06, 6.71, 29.35], [-6.65, 9.25, 29.08], [-8.48, 7.48, 27.51], [-8.89, 4.94, 27.24], [-7.36, 8.61, 26.04], [-8.21, 5.69, 24.92], [-6.08, 5.5, 23.74], [-7.65, 10.43, 23.43], [-7.53, 6.23, 21.9], [-9.9, 6.19, 21.53], [-8.33, 9.75, 20.08]], "largest_force_eV_per_A": 0.072}, "notes_on_the_results": {"warnings": ["TaP has few states at its Fermi level, which its faces, strain or doping can therefore move, and it's calculated without spin–orbit coupling."]}, "run_times": ["structure search with the learned potential PET-MAD and D3 (154 atoms): 232 s on 16 vCPUs (AMD EPYC).", "r²SCAN+rVV10 relaxation of a slab in our DFT code, 5 runs (64 to 154 atoms): 83 to 962 s each on 16 vCPUs (AMD EPYC).", "r²SCAN+rVV10 single point of a slab in our DFT code, 2 runs (154 atoms): 328 to 684 s each on 60 vCPUs (Intel Xeon).", "r²SCAN+rVV10 single point of a slab in our DFT code, 3 runs (64 to 90 atoms): 89 to 171 s each on 16 vCPUs (AMD EPYC)."]}